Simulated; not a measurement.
{"formula": "NbV2Mo6", "space_group": "P-1", "property": "electric field gradients and quadrupole couplings", "method": {"name": "r²SCAN", "program": "dft", "known_error": "In our tests on 74 crystals, 83 quadrupole couplings of various elements lay typically 10% from the measured ones, and within 25% four times in five, though small ones can be far off."}, "notes": ["The gradients are for atoms at rest. Vzz is the tensor's principal value of largest size. A coupling is the size of eQVzz/h, for the isotope's tabulated quadrupole moment Q (Stone, IAEA, INDC(NDS)-0833, 2021). A site's number counts its element's sites in the structure's order."], "caution": "Some of these results are doubtful; see the notes after them.", "structure": {"cell": {"a": 2.731, "b": 6.77, "c": 7.673, "alpha": 100.85, "beta": 90.44, "gamma": 97.64}, "sites": [["Nb", "1a", 0, 0, 0], ["V", "2i", 0.3342, -0.0002, 0.66], ["Mo", "2i", 0.11, 0.3276, 0.5541], ["Mo", "2i", 0.222, 0.667, 0.1147], ["Mo", "2i", 0.4436, 0.3344, 0.2265]], "relaxed_in": "r²SCAN", "starting_structure": "a calculated one from the Alexandria database"}, "values": {"sites": {"Nb": {"Vzz_1e21_V_per_m2": 2.4, "asymmetry": 0.45, "Vzz_axis": "along a (towards a neighbouring Nb)", "isotope": "93Nb", "quadrupole_coupling_size_MHz": 18.5, "highest_NQR_line_MHz": 3.04}, "V": {"Vzz_1e21_V_per_m2": 0.39, "asymmetry": 0.47, "isotope": "51V", "quadrupole_coupling_size_MHz": 0.49, "highest_NQR_line_MHz": 0.103}, "Mo1": {"Vzz_1e21_V_per_m2": -0.57, "asymmetry": 0.83, "isotope": "95Mo", "quadrupole_coupling_size_MHz": 0.303, "highest_NQR_line_MHz": 0.082}, "Mo2": {"Vzz_1e21_V_per_m2": 1.53, "asymmetry": 0.61, "isotope": "95Mo", "quadrupole_coupling_size_MHz": 0.812, "highest_NQR_line_MHz": 0.229}, "Mo3": {"Vzz_1e21_V_per_m2": 1.25, "asymmetry": 0.72, "isotope": "95Mo", "quadrupole_coupling_size_MHz": 0.666, "highest_NQR_line_MHz": 0.185}}}, "ground_state": {"method": "r²SCAN", "program": "dft", "energy_above_hull_meV_per_atom": 54, "magnetic_order": "none"}, "notes_on_the_results": {"notes": ["By Löwdin's projections, Nb's d orbitals hold 4.42 electrons, and dxy + dx²−y² − (dxz + dyz)/2 − dz² is −0.05, with z along the axis of Vzz. These counts move charge from anions to cations, so they compare only between sites with like neighbours, and to about 0.03 electron. A positive imbalance makes Vzz more positive, but uneven p orbitals, which aren't counted, often outweigh it.", "At V, Mo1, Mo2 and Mo3, a coarser mesh of k-points may change the gradient by up to a quarter, or by 0.04 × 10²¹ V/m² where it is small.", "Where the asymmetry is near 1, Vzz's sign and axis say little."]}, "run_times": {"this_property": ["r²SCAN single point with electric field gradients, 2 runs (9 atoms): 37 s (1,512 k-points) and 67 s (2,970 k-points) on 16 vCPUs (AMD EPYC).", "r²SCAN single point (9 atoms, 720 k-points): 25 s on 16 vCPUs (AMD EPYC).", "Together these used 34 vCPU-minutes."]}}